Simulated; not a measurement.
{"formula": "TiRhAu", "space_group": "Cmcm", "property": "Bader charges", "method": {"name": "r²SCAN, with Bader's analysis of the density", "program": "our DFT code", "known_error": "In our tests on over 100 crystals, our DFT code's and VASP's mean charges of an element differed by 0.01 e in the median, and by about 0.3 e at most, in perchlorates, where our DFT code's match a calculation with all the electrons."}, "notes": ["A Bader charge is not an oxidation state: in a salt it's usually smaller, and in an alloy it also counts how the atoms share the space.", "Our own script averages the atoms' charges, and gives any maximum of the density on a bond between two like atoms of a non-metal or metalloid to those atoms.", "Electrons between the atoms, as in an electride, count as an atom's unless the density has a maximum there.", "The values leave out spin–orbit coupling."], "structure": {"cell": {"a": 3.835, "b": 11.97, "c": 4.112}, "sites": [["Ti", "4c", 0, 0.1126, 0.25], ["Rh", "4c", 0, 0.7488, 0.25], ["Au", "4c", 0, 0.4223, 0.25]], "relaxed_in": "r²SCAN", "starting_structure": "a calculated one from the Alexandria database"}, "values": {"mean_charges_e": {"Ti": 1.53, "Rh": -0.63, "Au": -0.9}, "mean_basin_volumes_Å3": {"Ti": 9.8, "Rh": 16.4, "Au": 20.9}}, "ground_state": {"method": "r²SCAN", "program": "our DFT code", "energy_above_hull_meV_per_atom": 42, "magnetic_order": "none"}, "run_times": {"this_property": ["Our DFT code, r²SCAN single point with Bader charges (6 atoms, 900 k-points): 43 s on 4 vCPUs (Intel Xeon)."]}}